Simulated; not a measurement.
{"formula": "CaAcAsTe", "space_group": "R3m", "property": "relaxed structure and formation energy", "method": {"name": "r²SCAN+rVV10", "program": "dft", "known_error": "On compounds with a large volume per atom in our tests, it missed measured formation enthalpies by 0.06 eV per atom and volumes by 1.7% on average."}, "notes": ["A learned potential took the relaxation's first steps, and DFT finished it. No distortion of lower symmetry was looked for, except any that an order of spins or orbitals brings, so the crystal may be unstable against one.", "The values with spin–orbit coupling rest on a further run, with no atom moved. All the others leave it out.", "The hull is built from a list of measured and predicted phases of these elements, in the same method. Most of those were relaxed by a learned potential and then loosely by DFT, which in a few left the potential's cell as it was.", "The formation energy is relative to fcc Ca, fcc Ac, grey As and trigonal Te.", "Our list of phases has no other structure of this formula, so none was compared.", "Actinium has no stable isotope, so this crystal is radioactive.", "Without spin–orbit coupling, a narrow gap in r²SCAN+rVV10 of a compound of Sb, Te, Hg or Tl can be too wide as well as too narrow.", "With spin–orbit coupling a gap in r²SCAN+rVV10 is usually too narrow, so it needn't be nearer the real one than the gap without."], "structure": {"cell": {"a": 4.526, "c": 22.117}, "sites": [["Ca", "3a", 0, 0, 0], ["Ac", "3a", 0, 0, 0.4823], ["As", "3a", 0, 0, 0.7405], ["Te", "3a", 0, 0, 0.2477]], "relaxed_in": "r²SCAN+rVV10", "before_relaxation": {"source": "a calculated one from the Alexandria database", "space_group": "R3m", "cell": {"a": 4.552, "c": 22.247}, "sites": [["Ca", "3a", 0, 0, 0], ["Ac", "3a", 0, 0, 0.4823], ["As", "3a", 0, 0, 0.7409], ["Te", "3a", 0, 0, 0.2473]]}}, "values": {"formation_energy_eV_per_atom": -1.803, "energy_above_hull_meV_per_atom": 49, "cohesive_energy_eV_per_atom": 4.71, "band_gap_eV": 1.19, "gap_is_direct": false, "least_direct_gap_eV": 1.66, "density_g_per_cm3": 5.96, "volume_Å3_per_atom": 32.7, "magnetic_order": "none", "formation_energy_with_spin_orbit_eV_per_atom": -1.799, "band_gap_with_spin_orbit_eV": 1.01, "least_direct_gap_with_spin_orbit_eV": 1.53, "dimensions_of_bonding": 3, "is_polar": true, "nearest_neighbours_Å": {"Ca–As": 3.08, "Ac–As": 3.1, "Ca–Te": 3.23}, "neighbours": {"Ca": "3 As at 3.08 Å and 3 Te at 3.23 Å [CaAs₃Te₃ octahedron, angles 88 to 95°]", "Ac": "3 As at 3.10 Å and 3 Te at 3.41 Å [AcAs₃Te₃ octahedron, angles 83 to 94°]", "As": "3 Ca at 3.08 Å and 3 Ac at 3.10 Å", "Te": "3 Ca at 3.23 Å and 3 Ac at 3.41 Å"}, "lowest_mixture_of_other_formulas": [{"formula": "AcAs", "space_group": "Fm-3m", "share_of_atoms": 0.5, "formation_energy_eV_per_atom": -1.778, "structure_is_by_analogy": true}, {"formula": "CaTe", "space_group": "Fm-3m", "share_of_atoms": 0.5, "formation_energy_eV_per_atom": -1.927, "structure_is_from": "the Materials Project"}], "energy_above_that_mixture_meV_per_atom": 49}, "notes_on_the_results": {"notes": ["Through its 3 As and 3 Te, Ca shares edges with 6 Ca and 6 Ac, and corners with 6 Ac. Through its 3 As and 3 Te, Ac shares edges with 6 Ca and 6 Ac, and corners with 6 Ca.", "No moments survive from a start with parallel spins.", "The band gap is indirect, from a point near k = (0, 0.01, 0.07) to the zone-boundary point k = (0, 0.5, 1). The least direct gap lies at the zone-boundary point k = (0, 0.5, 1). Here k is in the reciprocal axes of the conventional cell."]}, "run_times": {"relaxation_and_ground_state": ["The learned potential PET-MAD, first guess at the structure, which DFT may not use (4 atoms): 6 s on 4 vCPUs (AMD EPYC).", "r²SCAN+rVV10 single point, 3 runs (4 atoms): from 17 s (49 k-points) to 43 s (64 k-points, spin-polarised) on 4 vCPUs (Intel Xeon), summing to 92 s.", "r²SCAN+rVV10 relaxation (4 atoms, 64 k-points, 6 steps): 1.8 min on 4 vCPUs (Intel Xeon).", "r²SCAN+rVV10 single point with band energies, 3 runs (4 atoms, 64 k-points): from 22 s (bands at 8 k-points) to 32 s (bands at 68 k-points) on 4 vCPUs (Intel Xeon), summing to 77 s.", "r²SCAN+rVV10+SOC single point with band energies (4 atoms, 49 k-points, bands at 11 k-points): 46 s on 4 vCPUs (Intel Xeon).", "r²SCAN+rVV10+SOC single point with band energies (4 atoms, 49 k-points, with a search for the band edges over many further k-points): 50 s on 16 vCPUs (Intel Xeon).", "Together these used 35 vCPU-minutes."]}}